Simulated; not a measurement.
{"formula": "Ag2CdGeS4", "space_group": "I-42m", "property": "Seebeck coefficient against doping and temperature", "of": {"carriers": "electrons"}, "method": {"name": "Boltzmann equation at a constant relaxation time, on r²SCAN's bands with spin–orbit coupling", "program": "The DFT code and BoltzTraP2 26.3.1", "known_error": "In our tests on 18 doped crystals with gaps under 1 eV in r²SCAN, it missed 76 measured coefficients by 24 μV/K in the median, and nine in ten by under 100."}, "notes": ["BoltzTraP2 interpolated the bands from 138 k-points that symmetry leaves distinct, and misses further points near the edges by about 1 meV.", "Each mass is that of one parabolic band with as many electrons and the same conductivity or Seebeck coefficient. Those are of the electrons alone, and count the undoped crystal's own among them.", "The values without an axis are for grains of all orientations side by side.", "While one sign of carrier conducts, the coefficient depends on how the relaxation time changes with energy, and not on its length. The second set of values has scattering in proportion to the density of states, which in doped crystals missed measurements by more, nearly always falling short, and sometimes had the wrong sign.", "The highest power factor is sought among the dopings of 10¹⁷ to 10²¹ per cm³ that give the coefficient the carriers' own sign, and leave the Fermi level within 0.5 eV of the gap.", "Doping only moves the Fermi level in the static crystal's bands, which is crude at 10²¹ per cm³. Phonon drag and polarons are left out, and whether the crystal can be so doped or so heated isn't calculated.", "The remaining notes are on the crystal's structure and ground state.", "r²SCAN puts Cu's and Ag's filled d levels too high, so such a compound's gap is typically 0.6 to 1.1 eV too narrow, and can close."], "caution": "Some of these results are doubtful; see the notes after them.", "structure": {"cell": {"a": 5.607, "c": 11.712}, "sites": [["Ag", "4d", 0, 0.5, 0.25], ["Cd", "2a", 0, 0, 0], ["Ge", "2b", 0, 0, 0.5], ["S", "8i", 0.2248, 0.2248, 0.3848]], "relaxed_in": "r²SCAN", "starting_structure": "a calculated one from the Alexandria database"}, "values": {"net_doping_per_cm3": [1e+18, 1e+19, 1e+20, 1e+21], "seebeck_coefficient_microvolt_per_K": {"300 K": [-264, -102, -29, null], "600 K": [-357, -174, -58, null], "900 K": [-407, -227, -86, null]}, "seebeck_coefficient_with_scattering_by_density_of_states_microvolt_per_K": {"300 K": [-212, -62, -7, null], "600 K": [-298, -120, -16, null], "900 K": [-348, -163, -29, null]}, "seebeck_coefficient_by_axis_microvolt_per_K": {"a": {"300 K": [-264, -102, -29, null], "600 K": [-357, -174, -57, null], "900 K": [-406, -226, -86, null]}, "c": {"300 K": [-265, -103, -30, null], "600 K": [-359, -176, -59, null], "900 K": [-410, -229, -88, null]}}, "conductivity_over_relaxation_time_1e18_per_ohm_m_s": {"300 K": [0.16, 1.5, 10, null], "600 K": [0.14, 1.4, 10, null], "900 K": [0.14, 1.3, 9.6, null]}, "conductivity_over_relaxation_time_by_axis_1e18_per_ohm_m_s": {"a": {"300 K": [0.17, 1.5, 11, null], "600 K": [0.15, 1.4, 10, null], "900 K": [0.14, 1.3, 10, null]}, "c": {"300 K": [0.14, 1.3, 9.5, null], "600 K": [0.13, 1.2, 9.3, null], "900 K": [0.12, 1.1, 8.9, null]}}, "undoped_seebeck_coefficient_microvolt_per_K": {"600 K": -581, "900 K": -393}, "undoped_seebeck_coefficient_with_scattering_by_density_of_states_microvolt_per_K": {"600 K": -763, "900 K": -490}, "undoped_seebeck_coefficient_by_axis_microvolt_per_K": {"a": {"600 K": -575, "900 K": -383}, "c": {"600 K": -596, "900 K": -417}}, "undoped_conductivity_over_relaxation_time_1e18_per_ohm_m_s": {"600 K": 0.00069, "900 K": 0.028}, "undoped_conductivity_over_relaxation_time_by_axis_1e18_per_ohm_m_s": {"a": {"600 K": 0.00072, "900 K": 0.03}, "c": {"600 K": 0.00061, "900 K": 0.025}}, "undoped_carriers_of_each_sign_per_cm3": {"600 K": 4200000000000000.0, "900 K": 1.9e+17}, "fermi_level_above_the_conduction_band_bottom_eV": {"300 K": [-0.01, 0.09, 0.36, null], "600 K": [-0.08, 0.06, 0.35, null], "900 K": [-0.18, 0.02, 0.34, null]}, "conductivity_mass_in_electron_masses": {"300 K": [0.18, 0.19, 0.27, null], "600 K": [0.2, 0.21, 0.28, null], "900 K": [0.22, 0.23, 0.29, null]}, "seebeck_mass_in_electron_masses": {"300 K": [0.16, 0.17, 0.21, null], "600 K": [0.17, 0.18, 0.21, null], "900 K": [0.18, 0.19, 0.22, null]}, "highest_power_factor_over_relaxation_time_1e10_W_per_m_K2_s": {"300 K": 1.6, "600 K": 4.3, "900 K": 7.8}, "doping_at_that_power_factor_per_cm3": {"300 K": 6e+18, "600 K": 2e+19, "900 K": 4e+19}, "seebeck_coefficient_at_that_power_factor_microvolt_per_K": {"300 K": -131, "600 K": -136, "900 K": -134}, "gap_of_these_bands_eV": 0.93}, "ground_state": {"method": "r²SCAN", "program": "dft", "energy_above_hull_meV_per_atom": 15, "magnetic_order": "none"}, "notes_on_the_results": {"notes": ["The bands have a gap of 0.93 eV, against a gap of 0.96 eV without spin–orbit coupling.", "Within 0.3 eV of their bottom, the conduction bands have minima at Γ (one valley).", "The undoped values hang on the gap, and the coefficient above all on the assumption that electrons and holes have the same relaxation time. At 600 K they hold only for a perfect crystal, since a real one's defects can outnumber so few carriers. At 600 K the coefficient can be tens of μV/K off, since the sums count no state over 18 kT from the Fermi level. At 300 K the gap is too wide for the sums to give them.", "A null Seebeck coefficient at one doping is where the Fermi level would lie over 0.5 eV beyond the gap, which wasn't calculated.", "The remaining notes are on the crystal's structure and ground state.", "The crystal lies 15 meV per atom above another structure of this formula, one from the Materials Project in space group Pna2_1."]}, "run_times": {"this_property": ["r²SCAN+SOC single point with band energies, 3 runs (8 atoms, 5×5×5 k-mesh): from 13 s (bands at 27 k-points) to 22 s (bands at 101 k-points) on 16 vCPUs (AMD EPYC), summing to 49 s.", "r²SCAN+SOC single point with band energies (8 atoms, 5×5×5 k-mesh, bands at 3 k-points): 21 s on 4 vCPUs (AMD EPYC).", "BoltzTraP2, band interpolation and Boltzmann transport (8 atoms, 10 bands, 138 irreducible k-points): 11 s on 4 vCPUs (AMD EPYC).", "BoltzTraP2, band interpolation and search for valleys (8 atoms, 10 bands, 138 irreducible k-points): 11 s on 4 vCPUs (AMD EPYC).", "Together these used 16 vCPU-minutes."]}}